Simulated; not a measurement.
{"formula": "AuPa(PO4)2", "space_group": "C2/m", "property": "spin–orbit splittings at the band edges", "method": {"name": "r²SCAN with spin–orbit coupling", "program": "dft", "known_error": "In our tests on 11 semiconductors with no atom heavier than tellurium, r²SCAN's split-off energies were typically 5% under the measured ones (in Carrier and Wei, arXiv:cond-mat/0403409), while its gaps are usually too narrow, and its spin splittings have had only one test against measurement (Sakano et al., arXiv:1205.3005)."}, "notes": ["The bands, and so the gap, were made self-consistent with spin–orbit coupling, with no atom moved.", "The crystal has an inversion, which with time reversal keeps every level twofold, so no band's spins are split.", "Coordinates of k are in the reciprocal axes of the conventional cell.", "The remaining notes are on the crystal's structure and ground state.", "Few compounds of Pa have been made, so a missing competing phase is likelier than usual.", "Where empty 5f levels set the gap, that in r²SCAN can be far narrower than a hybrid functional's, and we haven't tested it against measurement.", "With spin–orbit coupling a gap in r²SCAN is usually too narrow, so it needn't be nearer the real one than the gap without."], "values": {"r²SCAN_gap_without_the_coupling_eV": 1.65, "r²SCAN_gap_with_the_coupling_eV": 1.27, "valence_top_at": "zone-boundary point k = (0, 0, 0.5)", "conduction_bottom_at": "zone-boundary point k = (1, 0, 0)", "valence_spin_splitting_meV": 0, "valence_spin_splitting_coefficient_α_eV_Å": 0, "conduction_spin_splitting_meV": 0, "conduction_spin_splitting_coefficient_α_eV_Å": 0}, "structure": {"cell": {"a": 9.501, "b": 5.637, "c": 8.388, "beta": 105.58}, "sites": [["Au", "2a", 0, 0, 0], ["Pa", "2c", 0, 0, 0.5], ["P", "4i", 0.2925, 0, 0.2849], ["O", "4i", 0.1843, 0, 0.3948], ["O", "4i", 0.2168, 0, 0.1031], ["O", "8j", 0.1082, 0.2793, 0.666]], "relaxed_in": "r²SCAN", "starting_structure": "a calculated one from the Alexandria database"}, "ground_state": {"method": "r²SCAN", "program": "dft", "energy_above_hull_meV_per_atom": 17, "magnetic_order": "none"}, "notes_on_the_results": {"notes": ["Without the coupling, neither edge is a threefold level that lies clear of the other bands, so no split-off energy is given."]}, "run_times": {"this_property": ["r²SCAN+SOC single point with band energies (12 atoms, 48 k-points, with a search for the band edges over many further k-points): 8 s on 16 vCPUs (AMD EPYC)."]}}